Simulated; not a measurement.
{"formula": "Ta5Nb4Sn2", "space_group": "P-1", "property": "plasma frequency and Fermi velocity", "method": {"name": "r²SCAN", "program": "The DFT code and BoltzTraP2 26.3.1", "known_error": "In our tests on 28 metals, its plasma frequencies missed the measured ones by 13% in the median and were mostly too high, most of all in the magnets Fe and FeSn, at 1.7 and 2.6 times the measured."}, "notes": ["BoltzTraP2 interpolated the bands from 11935 irreducible k-points. The sums over the Fermi surface are at 300 K, without spin–orbit coupling. The plasma frequency is Drude's, unscreened. All electrons are taken to have one mean free path λ, which isn't calculated. Correlations that make electrons heavier are left out."], "values": {"plasma_frequency_eV": 2.99, "rms_fermi_velocity_1e5_m_per_s": 2.81, "resistivity_times_mean_free_path_1e-16_ohm_m2": 17.0, "lowest_plasma_frequency_eV": 2.38, "highest_plasma_frequency_eV": 3.31, "resistivity_times_mean_free_path_along_best_axis_1e-16_ohm_m2": 14.2, "resistivity_times_mean_free_path_along_worst_axis_1e-16_ohm_m2": 25.0}, "structure": {"cell": {"a": 2.929, "b": 7.326, "c": 9.771, "alpha": 90.07, "beta": 83, "gamma": 82.54}, "sites": [["Ta", "1a", 0, 0, 0], ["Ta", "2i", 0.1756, 0.3632, 0.0931], ["Ta", "2i", 0.3173, 0.5602, 0.647], ["Nb", "2i", 0.3674, 0.7241, 0.1715], ["Nb", "2i", 0.4812, 0.9159, 0.7263], ["Sn", "2i", 0.0964, 0.208, 0.5557]], "relaxed_in": "r²SCAN", "starting_structure": "a calculated one from the Alexandria database"}, "ground_state": {"method": "r²SCAN", "program": "dft", "energy_above_hull_meV_per_atom": 129, "magnetic_order": "none"}, "notes_on_the_results": {"notes": ["The plasma frequency is 3.31 eV at 12° from b, 3.19 at 10° from the normal to the bc plane and 2.38 at 8° from the normal to the ab plane, with a root mean square of 2.99. On their own k-mesh, these sums have 0.81 states per eV and atom at the Fermi level.", "The resistivity times λ is 14.2 × 10⁻¹⁶ Ω m² at 11° from [1−10], 15.1 at 25° from a and 25.0 at 5° from the normal to the ab plane, with a harmonic mean of 17.0."]}, "run_times": {"this_property": ["r²SCAN single point with band energies, 20 runs (11 atoms, 240 k-points): from 15 s (bands at 320 k-points) to 95 s (bands at 1,327 k-points) on 16 vCPUs, summing to 13 min.", "BoltzTraP2, band interpolation and Boltzmann transport, 3 runs (11 atoms): from 4 s (8 bands, 196 irreducible k-points) to 14 s (9 bands, 1,490 irreducible k-points) on 4 vCPUs (AMD EPYC), summing to 23 s.", "BoltzTraP2, band interpolation and Boltzmann transport, 2 runs (11 atoms, 9 bands): 34 s (4,213 irreducible k-points) and 8.4 min (11,935 irreducible k-points) on 32 vCPUs.", "Together these used 8.4 vCPU-hours."]}}